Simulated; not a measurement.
{"formula": "K2TeS3", "space_group": "P2_1/c", "property": "refractive index and optical absorption", "method": {"name": "r²SCAN+rVV10 by independent particles, moved to HSE06's gap, without excitons, local fields, phonons or spin–orbit coupling", "program": "dft", "known_error": "In our tests on 54 crystals with direct gaps over 1.2 eV, it missed the refractive index measured below the gap by 3% on average, while Abbe numbers were about a quarter too high, and absorption near the edge was often only half the measured."}, "notes": ["Local fields, which are strong in a molecule or a molecular ion, would lower the index most along its bonds, and can halve the birefringence. If p, d or f levels of Te form a band edge, spin–orbit coupling mixes them, which can brighten a weak or forbidden transition, though not one that parity forbids, and can shrink the spread between polarisations.", "The onsets share the error of HSE06's gap. In our tests on 150 semiconductors to which it gave 1 to 4 eV, HSE06 missed the measured gap by 0.3 eV on average, and was up to about 1 eV too narrow in ionic ones.", "Coordinates of k are in the reciprocal axes of the conventional cell.", "The remaining notes are on the crystal's structure and ground state.", "The gap in r²SCAN+rVV10 is typically 20 to 30% too narrow, by our tests."], "caution": "Some of these results are doubtful; see the notes after them.", "values": {"refractive_index_at_long_wavelengths": 2.07, "electronic_permittivity": 4.27, "refractive_index_at_589_nm": 2.18, "refractive_index_at_589_nm_by_polarisation": {"along b": 2.1, "at 5° from a": 2.15, "nearly perpendicular to the ab plane": 2.28}, "birefringence_at_long_wavelengths": 0.149, "birefringence_at_589_nm": 0.179, "abbe_number": 11, "onset_of_direct_absorption_at_1_per_μm_eV": 3.28, "onset_above_band_gap_eV": 0.04, "onset_of_direct_absorption_at_10_per_μm_eV": 3.62, "direct_absorption_at_589_nm_per_μm": 0, "efficiency_of_an_ideal_solar_cell_0.5_μm_thick_by_direct_absorption_percent": 2.3}, "structure": {"cell": {"a": 6.31, "b": 8.932, "c": 14.576, "beta": 115.59}, "sites": [["K", "4e", 0.0088, 0.1064, 0.2468], ["K", "4e", 0.3367, 0.6306, 0.584], ["Te", "4e", 0.285, 0.1741, 0.5795], ["S", "4e", 0.0762, 0.6351, 0.913], ["S", "4e", 0.1849, 0.1646, 0.9379], ["S", "4e", 0.4793, 0.1612, 0.2184]], "relaxed_in": "r²SCAN+rVV10", "starting_structure": "a measured one from the Crystallography Open Database"}, "ground_state": {"method": "r²SCAN+rVV10", "program": "dft", "energy_above_hull_meV_per_atom": 0, "magnetic_order": "none"}, "notes_on_the_results": {"notes": ["Every transition is moved up by 0.65 eV, which makes the least direct gap 3.27 eV, as in HSE06. The band gap in HSE06 is 3.24 eV, and without phonons nothing is absorbed between the two.", "The transition across r²SCAN+rVV10's least direct gap, at a point near k = (0.5, 0.02, −0.4), is weak: its Kane energy 2|p|²/m is 0.08 eV, as a mean over polarisations. Several states lie at each end, and the Kane energy is summed over those at one end. The first transition at that point whose mean Kane energy is 1 eV or more lies 0.50 eV higher.", "Some polarisation reaches 1 per μm at 3.27 eV, and at 3.49 eV all of them do, a spread of 0.22 eV. The first polarisation lies at 13° from a and the last at 57° from c, 71° apart.", "Up to 10 eV, the mean ε₂, smoothed by 0.1 eV, has peaks of 5.2 at 4.2 eV, 4.9 at 5.0 eV, 7.2 at 7.4 eV and 5.5 at 8.4 eV.", "Spin–orbit coupling, which is left out, narrows the least direct gap by 0.06 eV, and may move the onsets by as much."]}, "run_times": {"this_property": ["HSE06 single point with band energies (24 atoms, 18 k-points, bands at 8 k-points): 48 s on 32 vCPUs (AMD EPYC).", "r²SCAN+rVV10 single point with independent-particle optics, 2 runs (24 atoms, 30 k-points): 28 s (1 k-point for the optics, 54 empty bands) and 17 min (129 empty bands, k·p interpolation between the k-points) on 16 vCPUs (AMD EPYC).", "Together these used 5.0 vCPU-hours."]}}